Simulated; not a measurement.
{"formula": "La3TaO7", "space_group": "P-1", "property": "lattice thermal conductivity", "of": {"temperature_K": 300}, "method": {"name": "the phonons' Boltzmann equation with three-phonon, four-phonon and isotope scattering, and wave-like tunnelling between branches, on forces from r²SCAN", "program": "The DFT code, phono3py 4.13 and FourPhonon 1.3, with our own scripts for the force constants", "known_error": "In our test of r²SCAN near 300 K on 44 crystals that are bonded in three dimensions, it lay typically 13% above single crystals' measured values and 50% above polycrystals', and one in ten was off by a factor of 2."}, "notes": ["The crystal is taken as perfectly ordered, and any mixing of its elements on one kind of site, as in a solid solution, would usually lower the conductivity, and greatly if their masses differ widely.", "The conductivity is a mean over directions, for the perfect lattice as it is at 0 K, whether or not that survives to this temperature.", "The force constants were fitted to the forces in 142 randomly displaced supercells, with Born charges found by perturbation theory with r²SCAN.", "The strongest bonds set the cubic forces' share, which says little of a loosely held atom.", "The carriers' medians are weighted by the heat that each mode carries, and that of the free path needn't be the product of the other two. These medians follow whichever modes still carry the heat, so more scattering can raise them.", "Branches are counted from the lowest at each wavevector.", "The phonons' mesh has 343 wavevectors, and a listed mode's share of the heat is that of all its equivalent wavevectors together. The modes nearest Γ also stand for the longer waves that the mesh misses, so their shares, and those of the lowest frequencies, depend on the mesh.", "Tunnelling between branches is in the conductivity, and is left out of the shares of the heat and of the medians.", "An element's sites are numbered in the order in which the structure lists them.", "Wavevectors q are in the reciprocal axes of the conventional cell.", "The values leave out spin–orbit coupling.", "The remaining notes are on the crystal's structure and ground state.", "In a wide-gap oxide of Ti, V, Nb, Ta, Mo or W, the gap in r²SCAN is typically 0 to 15% below the measured edge of absorption, by our tests."], "structure": {"cell": {"a": 6.676, "b": 6.736, "c": 7.867, "alpha": 73.07, "beta": 89.94, "gamma": 83.23}, "sites": [["La", "2i", 0.2541, 0.4673, 0.3861], ["La", "2i", 0.2564, 0.4738, 0.8802], ["La", "2i", 0.4563, 0.9923, 0.2507], ["Ta", "1a", 0, 0, 0], ["Ta", "1b", 0, 0, 0.5], ["O", "2i", 0.0602, 0.9839, 0.2545], ["O", "2i", 0.0785, 0.6875, 0.0667], ["O", "2i", 0.079, 0.6864, 0.5893], ["O", "2i", 0.2804, 0.0662, 0.9556], ["O", "2i", 0.2797, 0.068, 0.5109], ["O", "2i", 0.4377, 0.3534, 0.1622], ["O", "2i", 0.4496, 0.3666, 0.6586]], "relaxed_in": "r²SCAN", "starting_structure": "a guess, made by putting other elements into another crystal's structure, and relaxing or resizing it with learned potentials"}, "values": {"conductivity_W_per_m_K": 3.6, "conductivity_by_axis_W_per_m_K": {"a": 3.6, "b": 3.0, "c": 4.5}, "principal_conductivities_W_per_m_K": [2.6, 3.7, 4.5], "isotopically_pure_conductivity_W_per_m_K": 3.6, "conductivity_in_100_nm_grains_W_per_m_K": 2.7, "conductivity_by_axis_within_one_100_nm_grain_W_per_m_K": {"a": 2.5, "b": 2.2, "c": 3.5}, "frequency_below_which_heat_is_carried_in_100_nm_grains_cm-1": {"50%": 67, "90%": 214}, "percent_of_heat_by_the_lowest_three_branches_in_100_nm_grains": 56, "lattice_thermal_diffusivity_mm2_per_s": 1.6, "isochoric_heat_capacity_MJ_per_m3_K": 2.23, "heat_carriers": {"median_free_path_nm": 28, "median_speed_km_per_s": 2.7, "median_lifetime_ps": 10, "percent_of_heat_capacity_that_carries_half_the_heat": 0.67}, "frequency_below_which_heat_is_carried_cm-1": {"50%": 54, "90%": 158}, "percent_of_heat_by_frequency_cm-1": {"0 to 50": 46, "50 to 100": 32, "100 to 150": 11, "150 to 200": 4, "200 to 250": 1, "250 to 300": 1, "300 to 350": 1, "over 350": 4}, "percent_of_heat_by_branch": {"1": 23, "2": 25, "3": 19, "4": 2, "5": 3, "6": 3, "7 to 66": 24}, "modes_that_carry_the_most_heat": [{"branch": 3, "at": "q = (1/7, 0, 0)", "equivalent_wavevectors": 2, "frequency_cm-1": 41, "speed_km_per_s": 5.6, "lifetime_ps": 32, "percent_of_heat": 4.7}, {"branch": 3, "at": "q = (0, 1/7, 0)", "equivalent_wavevectors": 2, "frequency_cm-1": 39, "speed_km_per_s": 5.1, "lifetime_ps": 21, "percent_of_heat": 2.4}, {"branch": 3, "at": "q = (0, 0, 1/7)", "equivalent_wavevectors": 2, "frequency_cm-1": 40, "speed_km_per_s": 6.1, "lifetime_ps": 15, "percent_of_heat": 2.0}, {"branch": 1, "at": "q = (0, 0, 1/7)", "equivalent_wavevectors": 2, "frequency_cm-1": 19, "speed_km_per_s": 3.0, "lifetime_ps": 59, "percent_of_heat": 2.0}, {"branch": 3, "at": "q = (0, 1/7, 1/7)", "equivalent_wavevectors": 2, "frequency_cm-1": 48, "speed_km_per_s": 5.6, "lifetime_ps": 14, "percent_of_heat": 1.9}, {"branch": 2, "at": "q = (1/7, 0, 0)", "equivalent_wavevectors": 2, "frequency_cm-1": 24, "speed_km_per_s": 3.2, "lifetime_ps": 39, "percent_of_heat": 1.9}, {"branch": 2, "at": "q = (0, 0, 1/7)", "equivalent_wavevectors": 2, "frequency_cm-1": 21, "speed_km_per_s": 3.4, "lifetime_ps": 44, "percent_of_heat": 1.8}, {"branch": 3, "at": "q = (1/7, 0, −1/7)", "equivalent_wavevectors": 2, "frequency_cm-1": 57, "speed_km_per_s": 5.8, "lifetime_ps": 13, "percent_of_heat": 1.6}], "heat_capacity_weighted_anharmonic_linewidth_percent_of_frequency": 3.1, "cubic_forces_at_classical_thermal_displacements_percent_of_harmonic": 15, "four_phonon_percent_of_heat_carrying_phonons_scattering": 6, "tunnelling_percent_of_conductivity": 15}, "ground_state": {"method": "r²SCAN", "program": "dft", "energy_above_hull_meV_per_atom": 9, "magnetic_order": "none"}, "notes_on_the_results": {"notes": ["The direction of the lowest principal value lies 19° from the normal to a and c.", "The conductivity would be 5% higher without four-phonon scattering, and unchanged in the relaxation-time approximation.", "Our own correction for the longest sound waves, which phono3py's mesh samples poorly, gives 14% of the conductivity.", "The grains' walls are taken to scatter every phonon. The conductivity in grains includes 0.55 W/(m K) of tunnelling, which was calculated again with the walls' scattering added to the modes' widths. The values by axis within one grain include tunnelling.", "Tunnelling isn't calculated again for the mean values without four-phonon scattering and with one isotope of each element, but is held at 0.55 W/(m K).", "By the fitted force constants, the lowest optical mode at Γ is 64 cm⁻¹, moving the atoms mostly along c, with 63% of its kinetic energy on Ta (34% on Ta1 and 29% on Ta2) and 34% on La (18% on La1 and 14% on La2); and the lowest mode of the waves that double the cell, at q = (0, 1/2, 0), is 47 cm⁻¹, moving the atoms mostly along a, with 47% of its kinetic energy on La (41% on La3), 41% on Ta (21% on Ta1 and 21% on Ta2) and 12% on O. A mode can be low because its atoms are heavy, so these shares needn't show which atom is held most loosely.", "A separate calculation of its harmonic spectrum, by frozen waves, found no imaginary mode at its own wavevectors.", "The remaining notes are on the crystal's structure and ground state.", "The crystal lies 9 meV per atom above another structure of this formula, one from the Materials Project in space group Cmcm."]}, "run_times": {"this_property": ["Drawing of randomly displaced supercells: 5 s on 4 vCPUs (AMD EPYC).", "r²SCAN single point, 136 runs: from 8 s (66 atoms, 4 k-points) to 42 s (110 atoms, 2×2×2 k-mesh) on 16 vCPUs, summing to 35 min.", "r²SCAN single point, 10 runs (2 k-points): from 17 s (66 atoms) to 34 s (88 atoms) on 4 vCPUs (AMD EPYC), summing to 4.3 min.", "r²SCAN DFPT permittivity and Born charges with their ground state (22 atoms, 36 k-points, further k-points of its own for the field's response): 27 s on 16 vCPUs (AMD EPYC).", "phono3py and FourPhonon, phonon Boltzmann transport with three-phonon scattering and randomly sampled four-phonon processes, after a fit of force constants to given forces (22 atoms, 343 three-phonon q-points): 24 min on 16 vCPUs (Intel Xeon).", "Together these used 16 vCPU-hours."]}}